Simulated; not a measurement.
{"formula": "BaNiRuO6", "space_group": "C2", "property": "electric field gradients and quadrupole couplings", "method": {"name": "r²SCAN+U (U = 2.4 eV on Ni)", "program": "our DFT code", "known_error": "In our tests on 74 crystals, none a known magnet or with a U, 83 quadrupole couplings lay typically 10% from the measured ones, but small ones can be far off, and in four salts with nearly degenerate d orbitals Fe's Mössbauer splittings were mostly 1.6 to 3 times too large."}, "notes": ["The gradients are for atoms at rest. Vzz is the tensor's principal value of largest size. A coupling is the size of eQVzz/h, for the isotope's tabulated quadrupole moment Q (Stone, IAEA, INDC(NDS)-0833, 2021). A site's number counts its element's sites in the structure's order.", "The gradient at Ni is less sure than the known error says. In our repeats of gradients over 0.3 × 10²¹ V/m² that passed our other checks, our DFT code's and VASP's sizes differed by over a quarter at 17 of 48 sites of Ni and 12 of 44 of Ir, against 4% of all others.", "The gradients are those of the magnetic state, whose order, uneven filling of the orbitals or slight distortion can give a site a gradient or an asymmetry that the structure's symmetry forbids. Where it makes a site's atoms differ, the largest is given. An NQR line leaves out the hyperfine field of that order, which would split it.", "The remaining notes are on the crystal's structure and ground state.", "r²SCAN+U can choose the wrong magnetic order, or give one to a crystal that really has none."], "caution": "The crystal's structure or ground state is in some doubt; see the notes after the results.", "values": {"sites": {"Ba": {"Vzz_1e21_V_per_m2": -3.14, "asymmetry": 0.09, "isotope": "137Ba", "quadrupole_coupling_size_MHz": 17.9, "highest_NQR_line_MHz": 8.97}, "Ni": {"Vzz_1e21_V_per_m2": 4.65, "asymmetry": 0.65, "isotope": "61Ni", "quadrupole_coupling_size_MHz": 18.2, "highest_NQR_line_MHz": 9.71}, "Ru": {"Vzz_1e21_V_per_m2": -16.0, "asymmetry": 0.42, "isotope": "101Ru", "quadrupole_coupling_size_MHz": 178, "highest_NQR_line_MHz": 51.7}, "O1": {"Vzz_1e21_V_per_m2": 5.96, "asymmetry": 0.44, "Vzz_axis": "at 30° to its shortest bond (to Ru)", "isotope": "17O", "quadrupole_coupling_size_MHz": 3.69, "highest_NQR_line_MHz": 1.07}, "O2": {"Vzz_1e21_V_per_m2": -6.19, "asymmetry": 0.52, "Vzz_axis": "at 87° to its shortest bond (to Ni)", "isotope": "17O", "quadrupole_coupling_size_MHz": 3.83, "highest_NQR_line_MHz": 1.1}, "O3": {"Vzz_1e21_V_per_m2": 5.44, "asymmetry": 0.67, "Vzz_axis": "at 28° to its shortest bond (to Ru)", "isotope": "17O", "quadrupole_coupling_size_MHz": 3.37, "highest_NQR_line_MHz": 0.942}}}, "structure": {"cell": {"a": 5.057, "b": 9.005, "c": 5.593, "beta": 91.35}, "sites": [["Ba", "2a", 0, 0, 0], ["Ni", "2b", 0, 0.3343, 0.5], ["Ru", "2b", 0, 0.6676, 0.5], ["O", "4c", 0.099, 0.5127, 0.3059], ["O", "4c", 0.201, 0.8077, 0.3139], ["O", "4c", 0.2096, 0.207, 0.3013]], "relaxed_in": "r²SCAN+U (U = 2.4 eV on Ni)", "starting_structure": "a calculated one from the Alexandria database"}, "ground_state": {"method": "r²SCAN+U", "program": "our DFT code", "energy_above_hull_meV_per_atom": 85, "magnetic_order": "antiferromagnetic"}, "notes_on_the_results": {"notes": ["By Löwdin's projections, O1's p orbital along the axis of Vzz holds 1.49 electrons, and the two across it 1.66 each on average; O2's p orbital along the axis of Vzz holds 1.72 electrons, and the two across it 1.56 each on average; O3's p orbital along the axis of Vzz holds 1.50 electrons, and the two across it 1.65 each on average. These counts move charge from anions to cations, so they compare only between sites with like neighbours, and to about 0.03 electron. In our tests an imbalance of under 0.2 electron followed the gradient poorly.", "The remaining notes are on the crystal's structure and ground state.", "The electrons with a U may settle in several states, and this is the lowest that a search found in this cell.", "The crystal has moments on Ru, which has no U, and in our tests on such compounds the gap in r²SCAN+U was typically a third of HSE06's.", "The ground state leaves out spin–orbit coupling, which is strong on Ru, and can change or remove the moments, and with them the order and any gap."]}, "run_times": {"this_property": ["Our DFT code, r²SCAN+U single point with electric field gradients (18 atoms, 144 k-points, spin-polarised): 34 s on 16 vCPUs (AMD EPYC).", "Our DFT code, r²SCAN+U single point (18 atoms, 144 k-points, spin-polarised): 54 s on 16 vCPUs (AMD EPYC).", "Together these used 23 vCPU-minutes."]}}